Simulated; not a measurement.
{"formula": "Y2Pd2Si", "space_group": "C2/c", "property": "optical response and colour of a metal", "method": {"name": "r²SCAN", "program": "dft", "known_error": "In our tests on 21 metals, its reflectance near 633 nm missed the measured one by 4 percentage points in the median, but by 19 to 28 in copper, TiN and AuAl₂, and in an earlier test by 38 in VN."}, "notes": ["The spectrum is that of independent particles, without local fields or spin–orbit coupling. The free electrons' damping isn't calculated, but taken as 0.1 eV. The transitions between bands are smeared by 0.1 eV, and their lifetimes, which would smooth peaks and dips, are left out.", "A reflectance is a flat surface's at normal incidence, and the colour is that of its mirror reflection in daylight. They and ε are means over polarisations. The film is free-standing and has that mean ε, and the sunlight is AM1.5G. The sphere is far smaller than the wavelength, and a value for a range is a mean over photon energy.", "The lowest plasmon is taken as the first energy at which ε₁ rises through zero with an ε₂ under 2, or under 5 if that zero is sharp. The strongest peak of energy loss can lie far higher. Over 8 eV ε₁ often grazes zero, so the plasmon can be many eV wide, and another zero could have counted. Its energy hasn't been tested against measurement."], "values": {"unscreened_plasma_energy_of_free_electrons_eV": 2.07, "least_unscreened_plasma_energy_over_polarisations_eV": 1.95, "polarisation_of_plasmon_and_onset": "in the direction in which the crystal conducts best", "lowest_plasmon_eV": 13.88, "interband_onset_eV": null, "reflectance_percent": {"450 nm": 45, "550 nm": 52, "633 nm": 55, "650 nm": 56}, "permittivity_at_633_nm": {"ε1": -2.4, "ε2": 18}, "interband_ε2": {"0.5 eV": 52, "0.75 eV": 43, "1 eV": 38, "1.25 eV": 34, "1.5 eV": 25, "2 eV": 18, "3 eV": 8.5, "5 eV": 8.3}, "plasmonic_quality_−ε1/ε2_at_633_nm": 0.13, "colour_CIELAB": {"L*": 77, "a*": -1, "b*": 7, "C*": 8}, "sunlight_absorbed_by_an_opaque_piece_percent": 45, "daylight_through_a_10_nm_film_percent": 29, "width_of_hyperbolic_range_eV": 0.0, "absorption_of_a_small_sphere_in_water_um2_per_um3": {"400 to 700 nm": 21, "700 to 1350 nm": 5.0}, "mean_interband_ε2_from_800_to_2500_nm": 38}, "structure": {"cell": {"a": 9.534, "b": 5.906, "c": 7.444, "beta": 108.34}, "sites": [["Y", "8f", 0.1582, 0.1165, 0.1547], ["Pd", "8f", 0.1177, 0.378, 0.4771], ["Si", "4e", 0, 0.6975, 0.25]], "relaxed_in": "r²SCAN", "starting_structure": "a calculated one from the Alexandria database"}, "ground_state": {"method": "r²SCAN", "program": "dft", "energy_above_hull_meV_per_atom": 74, "magnetic_order": "none"}, "notes_on_the_results": {"notes": ["The free electrons' plasma energy is 2.07 eV (2.2 at 22° from c, 2.0 along b and 2.0 at 41° from a). The plasmon is given for light polarised in the direction in which the crystal conducts best. That polarisation's ε₁ first rises through zero at 0.20 eV, but with an ε₂ of 131 that is too damped to count as a plasmon. The lowest zero that is sharp, or has little loss, is the plasmon at 13.88 eV.", "Up to 8 eV, the mean ε₂ of the transitions between bands has a local peak of 11 at 4.1 eV. For light polarised in the direction in which the crystal conducts best, the ε₂ of the transitions between bands is already over 1 at 0.3 eV, the lowest energy that is looked at, so no onset is given. A clear window, in which it stays under 1 just above the plasmon, is looked for only where the plasmon lies under 5 eV.", "At 633 nm, depending on the polarisation, the reflectance runs from 53 to 58%, a contrast of 5 points.", "The absorption of a small sphere of it in water has no strong, clear peak between 0.5 and 5 eV, but rises to 59 μm² per μm³ by 5 eV. The sphere's plasmon needs ε₁ near −3.5 and a small ε₂.", "From 1.11 eV to 1.88 eV, ε₁ is negative for one polarisation and positive for another, and that is the widest of several such stretches. But to count as hyperbolic it has to be larger in size than ε₂ in both, and no such range is 0.05 eV wide. Within that stretch it comes nearest at 1.25 eV, where ε is −7.9 + 39i at 6° from c and 7.2 + 36i nearly perpendicular to the bc plane."]}, "run_times": {"this_property": ["r²SCAN single point with independent-particle optics (10 atoms, 300 k-points, 150-point k-mesh for the optics, 161 bands, k·p interpolation between the k-points): 3.7 min on 4 vCPUs (Intel Xeon)."]}}